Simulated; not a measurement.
{"formula": "SmScGe2O7", "space_group": "C2", "property": "relaxed structure and formation energy", "method": {"name": "r²SCAN", "program": "our DFT code", "known_error": "On compounds of trivalent lanthanides with 4f in the core in our tests, it missed measured volumes by 1.5% and five formation enthalpies by 0.1 eV per atom on average. Its competing phases and elements may have used any of our builds. Put on one zero, their energies agreed within 0.13 meV per atom in nine of ten, but about one magnetic run in fifty ended in another state."}, "notes": ["A learned potential took the relaxation's first steps, and DFT finished it. No distortion of lower symmetry was looked for, except any that an order of spins or orbitals brings, so the crystal may be unstable against one.", "The hull is built from a list of measured and predicted phases of these elements, in the same method. Most of those were relaxed by a learned potential and then loosely by DFT, which in a few left the potential's cell as it was.", "A label such as O1 counts that element's sites, in the structure's order.", "Our list of phases has no other structure of this formula, so none was compared.", "Sm is calculated as trivalent, with its 4f electrons held in the core, so their moment and levels are left out. Its PAW file is pslibrary's, regenerated with an added f projector that was set by agreement with VASP.", "Holding 4f in the core leaves false steps in formation energy from one lanthanide to the next. In our tests against measurement, and relative to La₂O₃, the sesquioxides in plain r²SCAN are bound too weakly by 0.4 eV for each Pr, 0.25 for Nd and 0.1 for Sm, and too strongly by up to 0.1 for Tb to Er and 0.2 for Tm. Gd's and Lu's, with 4f in the valence, are 0.15 and 0.2 too weak on that scale. The steps are smaller in alloys. The energy above the hull mostly cancels these steps. A frozen 4f shell overstates the lanthanides' contraction. In our r²SCAN tests against measured cells, insulators' volumes were typically 2% too large with Pr or Nd and 1 to 2% too small with Dy to Tm, against 0.5% too large with Y, La or Lu. Sm's empty 4f level may really lie below the conduction band, and narrow the gap.", "The gap in r²SCAN is usually too narrow, unless a real 4f level lies inside it."], "structure": {"cell": {"a": 6.935, "b": 8.843, "c": 4.867, "beta": 100.69}, "sites": [["Sm", "2a", 0, 0, 0], ["Sc", "2a", 0, 0.602, 0], ["Ge", "4c", 0.2264, 0.2849, 0.4188], ["O", "2b", 0, 0.2192, 0.5], ["O", "4c", 0.1075, 0.7924, 0.2673], ["O", "4c", 0.2077, 0.451, 0.2218], ["O", "4c", 0.2306, 0.6314, 0.7887]], "relaxed_in": "r²SCAN", "before_relaxation": {"source": "a calculated one from the Alexandria database", "space_group": "C2", "cell": {"a": 6.98, "b": 8.973, "c": 4.919, "beta": 100.98}, "sites": [["Sm", "2a", 0, 0, 0], ["Sc", "2a", 0, 0.6048, 0], ["Ge", "4c", 0.2257, 0.2878, 0.4157], ["O", "2b", 0, 0.2214, 0.5], ["O", "4c", 0.1064, 0.7948, 0.2691], ["O", "4c", 0.2073, 0.4539, 0.22], ["O", "4c", 0.2331, 0.6348, 0.7934]]}}, "values": {"formation_energy_eV_per_atom": -2.783, "energy_above_hull_meV_per_atom": 3, "band_gap_eV": 4.66, "gap_is_direct": true, "least_direct_gap_eV": 4.66, "density_g_per_cm3": 5.12, "volume_Å3_per_atom": 13.33, "magnetic_order_without_4f_moments": "none", "dimensions_of_bonding": 3, "is_polar": true, "nearest_neighbours_Å": {"Ge–O": 1.74, "Sc–O": 2.07, "Sm–O": 2.28}, "neighbours": {"Sm": "8 O (6 at 2.28 to 2.50 and 2 at 3.11 Å)", "Sc": "6 O (2 at 2.07, 2 at 2.11 and 2 at 2.17 Å) [ScO₆ octahedron, angles 78 to 110°]", "Ge": "4 O (1 at 1.74, 2 at 1.75 and 1 at 1.79 Å) [GeO₄ tetrahedron, angles 97 to 115°]", "O1": "2 Ge at 1.79 Å (142° apart) and 2 Sm at 3.11 Å", "O2, O3 and O4": "1 Ge at 1.74 to 1.75 Å, 1 Sc at 2.07 to 2.17 Å and 1 Sm at 2.28 to 2.50 Å"}, "shortest_distances_of_other_pairs_Å": {"Ge–Ge": 3.38, "Sm–Ge": 3.43, "Sc–Ge": 3.44, "Sm–Sc": 3.52}, "lowest_mixture_of_other_formulas": [{"formula": "Sc2Ge2O7", "space_group": "Fd-3m", "share_of_atoms": 0.5, "formation_energy_eV_per_atom": -2.771, "structure_is_from": "the Materials Project"}, {"formula": "Sm2Ge2O7", "space_group": "P4_12_12", "share_of_atoms": 0.5, "formation_energy_eV_per_atom": -2.801, "structure_is_from": "the Materials Project"}], "energy_above_that_mixture_meV_per_atom": 3}, "notes_on_the_results": {"notes": ["Through its 8 O, Sm shares edges with 3 Sc and 2 Ge, and corners with 2 Sm and 6 Ge. Through its 6 O, Sc shares edges with 3 Sm, and corners with 6 Ge. Through its 4 O, Ge shares an edge with 1 Sm, and corners with 3 Sm, 3 Sc and 1 Ge (Ge–O–Ge 142°).", "The formation energy is relative to rhombohedral Sm, hcp Sc (ferromagnetic in r²SCAN, unlike the real metal; the moments lower that metal by about 40 meV per Sc atom), diamond Ge and O₂ molecules.", "No moments survive from a start with parallel spins.", "The band gap is direct, at Γ."]}, "run_times": {"relaxation_and_ground_state": ["The learned potential PET-OMat, first guess at the structure, which DFT may not use (11 atoms): 7 s on 4 vCPUs (Intel Xeon).", "Our DFT code, r²SCAN single point, 2 runs (11 atoms): 21 s (288 k-points) and 22 s (75 k-points, spin-polarised) on 4 vCPUs (Intel Xeon).", "Our DFT code, r²SCAN relaxation (11 atoms, 75 k-points, 5 steps): 18 s on 4 vCPUs (Intel Xeon).", "Our DFT code, r²SCAN single point with band energies (11 atoms, 75 k-points, bands at 131 k-points): 12 s on 16 vCPUs (Intel Xeon).", "Our DFT code, r²SCAN single point with band energies (11 atoms, 75 k-points, bands at 5 k-points): 9 s on 4 vCPUs (Intel Xeon).", "Together these used 8.3 vCPU-minutes."]}}